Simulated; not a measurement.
{"formula": "KGaCr2O8", "space_group": "C2/m", "property": "electric field gradients and quadrupole couplings", "method": {"name": "r²SCAN", "program": "dft", "known_error": "In our tests on 74 crystals, 83 quadrupole couplings of various elements lay typically 10% from the measured ones, and within 25% four times in five, though small ones can be far off."}, "notes": ["The gradients are for atoms at rest. Vzz is the tensor's principal value of largest size. A coupling is the size of eQVzz/h, for the isotope's tabulated quadrupole moment Q (Stone, IAEA, INDC(NDS)-0833, 2021). A site's number counts its element's sites in the structure's order.", "The remaining notes are on the crystal's structure and ground state.", "In a chromate or an alkali metal's vanadate, the gap in r²SCAN can be too wide, as four were by 15 to 23% in our tests."], "structure": {"cell": {"a": 8.53, "b": 5.441, "c": 7.676, "beta": 95.2}, "sites": [["K", "2a", 0, 0, 0], ["Ga", "2c", 0, 0, 0.5], ["Cr", "4i", 0.3757, 0, 0.7038], ["O", "4i", 0.2288, 0, 0.552], ["O", "4i", 0.3165, 0, 0.8951], ["O", "8j", 0.0162, 0.2485, 0.3181]], "relaxed_in": "r²SCAN", "starting_structure": "a calculated one from the Materials Cloud three-dimensional crystals database, as copied in the data set Massive Atomic Diversity"}, "values": {"sites": {"K": {"Vzz_1e21_V_per_m2": -2.41, "asymmetry": 0.02, "isotope": "39K", "quadrupole_coupling_size_MHz": 3.51, "highest_NQR_line_MHz": 1.76}, "Ga": {"Vzz_1e21_V_per_m2": 0.9, "asymmetry": 0.3, "Vzz_axis": "towards a neighbouring O", "isotope": "69Ga", "quadrupole_coupling_size_MHz": 3.72, "highest_NQR_line_MHz": 1.89}, "Cr": {"Vzz_1e21_V_per_m2": 1.04, "asymmetry": 0.29, "isotope": "53Cr", "quadrupole_coupling_size_MHz": 3.78, "highest_NQR_line_MHz": 1.91}, "O1": {"Vzz_1e21_V_per_m2": 4.67, "asymmetry": 0.57, "isotope": "17O", "quadrupole_coupling_size_MHz": 2.89, "highest_NQR_line_MHz": 0.82}, "O2": {"Vzz_1e21_V_per_m2": 2.15, "asymmetry": 0.26, "isotope": "17O", "quadrupole_coupling_size_MHz": 1.33, "highest_NQR_line_MHz": 0.395}, "O3": {"Vzz_1e21_V_per_m2": 6.24, "asymmetry": 0.32, "isotope": "17O", "quadrupole_coupling_size_MHz": 3.86, "highest_NQR_line_MHz": 1.14}}}, "ground_state": {"method": "r²SCAN", "program": "dft", "energy_above_hull_meV_per_atom": 0, "magnetic_order": "none"}, "notes_on_the_results": {"notes": ["By Löwdin's projections, Ga's p orbital along the axis of Vzz holds 0.42 electrons, and the two across it 0.43 each on average. These counts move charge from anions to cations, so they compare only between sites with like neighbours, and to about 0.03 electron. In our tests an imbalance of under 0.2 electron followed the gradient poorly."]}, "run_times": {"this_property": ["r²SCAN single point with electric field gradients (12 atoms, 240 k-points): 19 s on 4 vCPUs (AMD EPYC).", "r²SCAN single point (12 atoms, 240 k-points): 23 s on 4 vCPUs (AMD EPYC).", "Together these used 2.8 vCPU-minutes."]}}